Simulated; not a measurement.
{"formula": "BaMo2O4(PO4)2", "space_group": "P2_1/c", "property": "lattice thermal conductivity", "of": {"temperature_K": 600}, "method": {"name": "the phonons' Boltzmann equation with three-phonon, four-phonon and isotope scattering, and wave-like tunnelling between branches, on forces from r²SCAN", "program": "The DFT code, phono3py 4.13 and FourPhonon 1.3, with our own scripts for the force constants", "known_error": "In our test of r²SCAN near 300 K on 7 crystals with such strongly damped phonons, it was typically a factor of 1.4 from the measured value, and mostly too low."}, "notes": ["The conductivity is a mean over directions, for the perfect lattice as it is at 0 K, whether or not that survives to this temperature.", "The force constants were fitted to the forces in 70 randomly displaced supercells, with Born charges found by perturbation theory with r²SCAN.", "The strongest bonds set the cubic forces' share, which says little of a loosely held atom.", "The carriers' medians are weighted by the heat that each mode carries, and that of the free path needn't be the product of the other two. These medians follow whichever modes still carry the heat, so more scattering can raise them.", "Branches are counted from the lowest at each wavevector.", "The phonons' mesh has 175 wavevectors, and a listed mode's share of the heat is that of all its equivalent wavevectors together. The modes nearest Γ also stand for the longer waves that the mesh misses, so their shares, and those of the lowest frequencies, depend on the mesh. The four-phonon rates are sampled at random, so the lifetime and share of a mode that is scattered mostly that way can be far off.", "Tunnelling between branches is in the conductivity, and is left out of the shares of the heat and of the medians.", "The grains' walls are taken to scatter every phonon. The values by axis within one grain have the bulk crystal's tunnelling.", "An element's sites are numbered in the order in which the structure lists them.", "Wavevectors q are in the reciprocal axes of the conventional cell.", "The remaining notes are on the crystal's structure and ground state.", "In a wide-gap oxide of Ti, V, Nb, Ta, Mo or W, the gap in r²SCAN is typically 0 to 15% below the measured edge of absorption, by our tests."], "caution": "Some of these results are doubtful; see the notes after them.", "structure": {"cell": {"a": 6.396, "b": 7.174, "c": 10.045, "beta": 95.04}, "sites": [["Ba", "2a", 0, 0, 0], ["Mo", "4e", 0.273, 0.0324, 0.6745], ["P", "4e", 0.2356, 0.0554, 0.344], ["O", "4e", 0.0437, 0.5745, 0.8156], ["O", "4e", 0.2197, 0.1644, 0.4731], ["O", "4e", 0.231, 0.6808, 0.1016], ["O", "4e", 0.2499, 0.1784, 0.2203], ["O", "4e", 0.3155, 0.5226, 0.3394], ["O", "4e", 0.4335, 0.5709, 0.857]], "relaxed_in": "r²SCAN", "starting_structure": "a measured one from the Crystallography Open Database"}, "values": {"conductivity_W_per_m_K": 1.4, "conductivity_by_axis_W_per_m_K": {"a": 1.9, "b": 1.1, "c": 1.1}, "principal_conductivities_W_per_m_K": [1.1, 1.1, 1.9], "isotopically_pure_conductivity_W_per_m_K": 1.4, "conductivity_in_100_nm_grains_W_per_m_K": 1.3, "conductivity_by_axis_within_one_100_nm_grain_W_per_m_K": {"a": 1.8, "b": 0.99, "c": 1.0}, "frequency_below_which_heat_is_carried_in_100_nm_grains_cm-1": {"50%": 65, "90%": 338}, "percent_of_heat_by_the_lowest_three_branches_in_100_nm_grains": 47, "lattice_thermal_diffusivity_mm2_per_s": 0.51, "isochoric_heat_capacity_MJ_per_m3_K": 2.68, "heat_carriers": {"median_free_path_nm": 5.0, "median_speed_km_per_s": 2.2, "median_lifetime_ps": 2.4, "percent_of_heat_capacity_that_carries_half_the_heat": 1.0}, "frequency_below_which_heat_is_carried_cm-1": {"50%": 55, "90%": 319}, "percent_of_heat_by_frequency_cm-1": {"0 to 100": 66, "100 to 200": 17, "200 to 300": 5, "300 to 400": 4, "400 to 500": 2, "500 to 600": 1, "600 to 700": 0, "over 700": 5}, "percent_of_heat_by_branch": {"1": 19, "2": 21, "3": 12, "4": 2, "5": 3, "6": 2, "7 to 102": 40}, "modes_that_carry_the_most_heat": [{"branch": 3, "at": "q = (0, 0, 1/5)", "equivalent_wavevectors": 2, "frequency_cm-1": 33, "speed_km_per_s": 5.1, "lifetime_ps": 8.8, "percent_of_heat": 3.9}, {"branch": 2, "at": "q = (1/7, 0, 0)", "equivalent_wavevectors": 2, "frequency_cm-1": 23, "speed_km_per_s": 3.1, "lifetime_ps": 17, "percent_of_heat": 3.3}, {"branch": 1, "at": "q = (1/7, 1/5, 0)", "equivalent_wavevectors": 4, "frequency_cm-1": 32, "speed_km_per_s": 3.0, "lifetime_ps": 8.3, "percent_of_heat": 2.9}, {"branch": 2, "at": "q = (0, 1/5, 0)", "equivalent_wavevectors": 2, "frequency_cm-1": 25, "speed_km_per_s": 2.7, "lifetime_ps": 13, "percent_of_heat": 2.5}, {"branch": 3, "at": "q = (0, 1/5, 0)", "equivalent_wavevectors": 2, "frequency_cm-1": 41, "speed_km_per_s": 4.1, "lifetime_ps": 5.2, "percent_of_heat": 2.4}, {"branch": 2, "at": "q = (0, 0, 1/5)", "equivalent_wavevectors": 2, "frequency_cm-1": 19, "speed_km_per_s": 3.0, "lifetime_ps": 15, "percent_of_heat": 2.2}, {"branch": 1, "at": "q = (1/7, 0, 0)", "equivalent_wavevectors": 2, "frequency_cm-1": 20, "speed_km_per_s": 2.7, "lifetime_ps": 15, "percent_of_heat": 2.2}, {"branch": 1, "at": "q = (0, 0, 1/5)", "equivalent_wavevectors": 2, "frequency_cm-1": 18, "speed_km_per_s": 2.6, "lifetime_ps": 17, "percent_of_heat": 1.9}], "heat_capacity_weighted_anharmonic_linewidth_percent_of_frequency": 4.2, "cubic_forces_at_classical_thermal_displacements_percent_of_harmonic": 19, "four_phonon_percent_of_heat_carrying_phonons_scattering": 21, "tunnelling_percent_of_conductivity": 35}, "ground_state": {"method": "r²SCAN", "program": "dft", "energy_above_hull_meV_per_atom": 0, "magnetic_order": "none"}, "notes_on_the_results": {"notes": ["The direction of the lowest principal value lies along b.", "The conductivity would be 20% higher without four-phonon scattering, and unchanged in the relaxation-time approximation.", "Our own correction for the longest sound waves, which phono3py's mesh samples poorly, gives 9% of the conductivity.", "Tunnelling isn't calculated again for the mean values without four-phonon scattering, with one isotope of each element and in grains, but is held at 0.48 W/(m K).", "By the fitted force constants, the lowest optical mode at Γ is 56 cm⁻¹, with 36% of its kinetic energy on Mo, 31% on O (10% on O5) and 29% on Ba; and the lowest mode of the waves that double the cell, at q = (0, 0, 1/2), is 40 cm⁻¹, moving the atoms mostly along b, with 37% of its kinetic energy on Ba, 29% on O and 27% on Mo.", "At 600 K its phonons are strongly damped. Heat then also shifts their frequencies, which is left out, and can change the value by a third or more.", "A separate calculation of its harmonic spectrum, by frozen waves, found no imaginary mode at its own wavevectors."]}, "run_times": {"this_property": ["Drawing of randomly displaced supercells: 4 s on 4 vCPUs (AMD EPYC).", "r²SCAN single point, 74 runs: from 8 s (102 atoms, 2 k-points) to 60 s (170 atoms, 6 k-points) on 16 vCPUs, summing to 29 min.", "r²SCAN DFPT permittivity and Born charges with their ground state (34 atoms, 24 k-points, further k-points of its own for the field's response): 41 s on 16 vCPUs (AMD EPYC).", "phono3py and FourPhonon, phonon Boltzmann transport with three-phonon scattering and randomly sampled four-phonon processes, after a fit of force constants to given forces (34 atoms, 175 three-phonon q-points): 11 min on 16 vCPUs (Intel Xeon).", "Together these used 11 vCPU-hours."]}}